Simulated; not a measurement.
{"formula": "NiCO3", "space_group": "R-3c", "property": "the thermal expansion, the Grüneisen parameter, and the volume and bulk modulus when warm", "method": {"name": "quasi-harmonic phonons, starting from the crystal as relaxed in r²SCAN+U (U = 2.4 eV on Ni)", "program": "The DFT code; the learned potential PET-OMat", "settings": {"functional": "r2SCAN+U", "axes": false}, "run_in": "r²SCAN+U", "by_quantity": ["bulk modulus: r²SCAN+U, Reuss's bound at 300 K", "Grüneisen parameter: r²SCAN+U, quasi-harmonic to first order, at 300 K", "heat capacity: r²SCAN+U, quasi-harmonic to first order, at constant pressure, with the electrons' part, if any, at 300 K", "linear thermal expansion: r²SCAN+U, quasi-harmonic to first order, at 300 K; a mean over directions", "mean linear thermal expansion: r²SCAN+U, quasi-harmonic to first order; a mean over directions"], "in_general": "Phonons at a few wavevectors are calculated with the crystal pulled and pushed, after relaxing it in the chosen functional. Grüneisen's relation gives the expansion, at the volume of 0 K. Further anharmonicity and magnetic disorder are left out. For 50 simple crystals at 300 K, PBEsol and r²SCAN were typically 5–10% off measurement, and one time in ten a quarter off (Adachi, 2009; Corruccini and Gniewek, 1961; others). The DFT code gives the forces and stresses. Our own scripts take the compliance and the phonons by finite differences, and sum over the modes. Learned potentials, on structures that they relaxed, usually guide the choice of wavevectors and swelling.", "caveats": ["Learned potentials only chose its wavevectors and screened its stability.", "This first-order formula was chosen here over the full quasi-harmonic one because it matched measured expansions better, and this crystal may have been among those compared."]}, "values": {"mean_linear_thermal_expansion_at_300_K_by_r²SCAN+U_in_10⁻⁶/K": 9.5, "mean_linear_thermal_expansion_from_300_to_1000_K_by_r²SCAN+U_in_10⁻⁶/K": 11.2, "mean_Grüneisen_parameter_at_300_K_by_r²SCAN+U": 1.38, "thermal_pressure_coefficient_at_300_K_by_r²SCAN+U_in_MPa/K": 3.82, "Reuss_bulk_modulus_at_300_K_by_r²SCAN+U_in_GPa": "131.0 (and 139.2 at 0 K without vibrations)", "heat_capacity_at_constant_pressure_at_300_K_by_r²SCAN+U_in_J/(K·mol_of_atoms)": 15.3, "volume_at_300_K_with_vibrations_by_r²SCAN+U_in_Å³_per_atom": "9.14 (and 9.01 without them)", "mean_linear_thermal_expansion_at_300_K_in_the_full_quasi-harmonic_approximation_by_r²SCAN+U_in_10⁻⁶/K": 10.0, "share_of_the_positive_part_of_the_expansion_at_300_K_that_modes_with_a_negative_Grüneisen_parameter_cancel_by_r²SCAN+U_in_%": 0}, "structure": {"cell": {"a": 4.608, "c": 14.694}, "sites": [["Ni", "6b", 0, 0, 0], ["C", "6a", 0, 0, 0.25], ["O", "18e", 0.2787, 0, 0.25]], "relaxed_in": "r²SCAN+U (U = 2.4 eV on Ni)", "starting_structure": "a measured one from the Crystallography Open Database"}, "notes_on_the_results": {"notes": ["Thermal expansion, quasi-harmonic to first order, in the DFT code with r²SCAN+U. The phonons are frozen waves at 2 special wavevectors, in supercells of up to 40 atoms, with the crystal pulled and pushed by up to 0.8%. As a check, a set that samples the zone more coarsely (one special wavevector, in a supercell of 20 atoms) gives a mean coefficient of 9.2 × 10⁻⁶/K and a mean Grüneisen parameter of 1.33. Both sets were chosen by the learned potential PET-OMat, which gives 12.0 × 10⁻⁶/K for the mean coefficient, on a structure that the potential relaxed and DFT didn't.", "At 300 K the mean linear coefficient is 9.5 × 10⁻⁶/K. The mean coefficient is 3.7 at 100 K, 7.8 at 200 K, 10.4 at 400 K, 10.9 at 500 K, 11.5 at 700 K, 11.8 at 1000 K and 12.0 at 1300 K, and averages 11.2 from 300 to 1000 K. The modes and the stiffness are kept as at 0 K, so a real crystal's coefficient usually rises further when hot.", "At 300 K the coefficient is the mean Grüneisen parameter, 1.38, times the heat capacity, 2.76 J/(K cm³), over three times the bulk modulus, 133.7 GPa by Reuss's bound, all at the volume that zero-point motion gives at 0 K. The first two multiply to the thermal pressure coefficient, by which the pressure rises at fixed volume: 3.82 MPa/K. The full quasi-harmonic approximation, which lets the crystal soften as it swells and here, as a simplification, takes each frequency as a straight line in the strain, gives 10.0 × 10⁻⁶/K, and in insulators tends to overshoot.", "The lowest third of the modes, at 202 cm⁻¹ on average and with 51% of their kinetic energy on Ni, have a Grüneisen parameter of 1.36, and add 4.8 × 10⁻⁶/K to the mean coefficient. For the middle third (421 cm⁻¹, 83% on O) those are 1.68 and 4.6, and for the highest (1122 cm⁻¹, 54% on O) 0.29 and 0.2. In the coarser set of wavevectors the parameters differ from these by up to 0.10, and the frequencies by up to 3%. Modes with a negative Grüneisen parameter cancel under 1% of what the rest adds. In the coarser set that share is 0%.", "Zero-point motion changes the static crystal's volume by +0.99%, and warming to 300 K by a further +0.48%, which makes 9.14 Å³ per atom. That takes the bulk modulus from the static crystal's 139.2 GPa to 131.0. The heat capacity at 300 K is 15.1 J/(K·mol of atoms) at constant volume, and 15.3 at constant pressure.", "The calculated modes' frequencies follow, in cm⁻¹ at the volume of 0 K, with each one's Grüneisen parameter under an even pressure in brackets. At q = (0, 0, 3/4), which stands for 25.0% of the zone: 2 × 65 (2.21), 103 (1.80), 2 × 183 (2.15), 235 (1.43), 2 × 249 (0.70), 2 × 259 (1.81), 277 (0.28), 313 (1.24), 2 × 336 (1.97), 2 × 338 (2.39), 415 (1.81), 416 (1.88), 2 × 737 (0.41), 2 × 746 (0.45), 859 (−0.02), 870 (0.03), 1095 (0.36), 1098 (0.37), 2 × 1412 (0.41), 2 × 1431 (0.43). At q = (0, 1/2, 1/4), which stands for 75.0% of the zone: 145 (1.31), 159 (0.96), 168 (0.80), 179 (1.27), 209 (1.39), 210 (1.49), 240 (1.20), 241 (0.83), 254 (1.29), 269 (1.97), 290 (1.74), 312 (1.41), 323 (2.17), 352 (2.04), 354 (1.83), 364 (1.86), 375 (1.89), 382 (2.11), 720 (0.42), 728 (0.45), 741 (0.46), 742 (0.46), 854 (−0.04), 857 (−0.03), 1094 (0.36), 1096 (0.36), 1427 (0.40), 1457 (0.41), 1465 (0.38), 1533 (0.40). Here q is in the reciprocal axes of the conventional cell.", "In DFT the crystal is stable at the wavevectors that were calculated, near the volume that zero-point motion gives it, and hasn't been tested elsewhere. It is stable throughout the zone in the learned potential PET-OMat, on a structure that the potential relaxed and DFT didn't. Left out are defects, melting and other changes of phase, and any anharmonicity beyond the modes' shift with strain. The spins keep their order at 0 K, so what its loss does to the volume, which makes Invar and other magnets shrink, is left out too."]}, "run_times": {"this_calculation": ["The learned potential PET-OMat, relaxation, and quasi-harmonic phonons in supercells (10-atom unit cell): 37 s on 4 vCPUs (AMD EPYC).", "r²SCAN+U single point, 10 runs (10 atoms, 245 k-points, spin-polarised): 20 to 28 s each on 4 vCPUs (AMD EPYC), summing to 4.2 min.", "r²SCAN+U single point, 42 runs (spin-polarised): from 21 s (20 atoms, 60 k-points) to 1.9 min (40 atoms, 30 k-points) on 16 vCPUs, summing to 35 min.", "Together these used 9.6 vCPU-hours."]}}